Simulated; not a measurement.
{"formula": "Hf2BiP", "space_group": "P6_3/mmc", "property": "relaxed structure and formation energy", "method": {"name": "r²SCAN", "program": "dft", "known_error": "On compounds other than oxides and halides in our tests, it missed measured formation enthalpies by 0.06 eV per atom and volumes by 1.6% on average. Its competing phases and elements may have used any of our builds. Put on one zero, their energies agreed within 0.13 meV per atom in nine of ten, but about one magnetic run in fifty ended in another state."}, "notes": ["A learned potential took the relaxation's first steps, and DFT finished it. No distortion of lower symmetry was looked for, except any that an order of spins or orbitals brings, so the crystal may be unstable against one.", "The hull is built from a list of measured and predicted phases of these elements, in the same method. Most of those were relaxed by a learned potential and then loosely by DFT, which in a few left the potential's cell as it was.", "In our tests the cohesive energies of 22 transition metals missed by 0.4 eV per atom on average, and a compound carries its elements' errors in proportion.", "Without spin–orbit coupling, which lowers free atoms of Tl, Pb, Bi and Po, the cohesive energy is too high.", "The states at the Fermi level are averaged over about 0.1 eV.", "Our list of phases has no other structure of this formula, so none was compared."], "structure": {"cell": {"a": 3.836, "c": 13.338}, "sites": [["Hf", "4f", "1/3", "2/3", 0.598], ["Bi", "2c", "1/3", "2/3", 0.25], ["P", "2a", 0, 0, 0]], "relaxed_in": "r²SCAN", "before_relaxation": {"source": "a calculated one, made by putting other elements into a structure from the Materials Project or the Crystallography Open Database and relaxing it with the learned potential PET-OMat", "space_group": "P6_3/mmc", "cell": {"a": 3.848, "c": 13.439}, "sites": [["Hf", "4f", "1/3", "2/3", 0.5956], ["Bi", "2c", "1/3", "2/3", 0.25], ["P", "2a", 0, 0, 0]]}}, "values": {"formation_energy_eV_per_atom": -0.914, "energy_above_hull_meV_per_atom": 0, "cohesive_energy_eV_per_atom": 5.51, "band_gap_eV": 0.0, "states_at_fermi_level_per_eV_per_atom": 0.23, "unenhanced_sommerfeld_coefficient_mJ_per_K2_per_mol_of_atoms": 0.55, "density_g_per_cm3": 11.66, "volume_Å3_per_atom": 21.25, "magnetic_order": "none", "formation_energy_with_spin_orbit_eV_per_atom": -0.907, "band_gap_with_spin_orbit_eV": 0.0, "states_at_fermi_level_with_spin_orbit_per_eV_per_atom": 0.2, "dimensions_of_bonding": 3, "is_polar": false, "nearest_neighbours_Å": {"Hf–P": 2.57, "Hf–Bi": 3.0}, "neighbours": {"Hf": "3 P at 2.57 Å, 3 Bi at 3.00 Å and 3 Hf at 3.43 Å", "Bi": "6 Hf at 3.00 Å [trigonal prism]", "P": "6 Hf at 2.57 Å [PHf₆ octahedron, angles 84 to 96°]"}, "shortest_distances_of_other_pairs_Å": {"Bi–Bi": 3.84}, "lowest_mixture_of_other_formulas": [{"formula": "Hf3P2", "space_group": "Pnma", "share_of_atoms": 0.625, "formation_energy_eV_per_atom": -1.26, "structure_is_from": "the Materials Project"}, {"formula": "Hf8Bi9", "space_group": "P4/nmm", "share_of_atoms": 0.266, "formation_energy_eV_per_atom": -0.245, "structure_is_by_analogy": true}, {"formula": "Bi", "share_of_atoms": 0.109}], "energy_above_that_mixture_meV_per_atom": -61}, "notes_on_the_results": {"notes": ["The values with spin–orbit coupling rest on a further run, with no atom moved. All the others leave it out. The coupling's change in the states at the Fermi level is only rough, above all near a band's edge, since its tetrahedra aren't corrected for the bands' curvature.", "Through its 3 P, Hf shares edges with 3 Hf, and corners with 9 Hf (Hf–P–Hf 96 to 180°). That count leaves out Bi.", "The formation energy is relative to hcp Hf, rhombohedral Bi and black P (measured enthalpies usually start from red P or else from white P, which lies higher).", "The relaxed crystal is itself among the listed phases, one built by analogy with a form of Hf₂SbP.", "No lower state came from starting with parallel spins.", "Its electrons could fill whole bands, but these overlap the next by at least 0.81 eV."]}, "run_times": {"relaxation_and_ground_state": ["r²SCAN single point, 5 runs (8 atoms): from 9 s (243 k-points, light settings) to 17 s (676 k-points) on 4 vCPUs (AMD EPYC), summing to 60 s.", "r²SCAN relaxation (8 atoms, 300 k-points, 4 steps): 16 s on 4 vCPUs (AMD EPYC).", "r²SCAN single point with band energies, 3 runs (8 atoms, 300 k-points): from 10 s (bands at 14 k-points) to 24 s (bands at 123 k-points) on 4 vCPUs (AMD EPYC), summing to 46 s.", "r²SCAN single point with band energies (8 atoms, 300 k-points, bands at 390 k-points): 15 s on 16 vCPUs (AMD EPYC).", "r²SCAN single point with density of states (8 atoms, 192 k-points, 1,536-point k-mesh for the density of states): 18 s on 4 vCPUs (AMD EPYC).", "r²SCAN+SOC single point with density of states (8 atoms, 192 k-points, 1,536-point k-mesh for the density of states): 88 s on 16 vCPUs (AMD EPYC).", "Together these used 37 vCPU-minutes."]}}